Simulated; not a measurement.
{"property": "binding energies and charge levels of a defect pair", "host": "4H-SiC", "formula": "SiC", "space_group": "P6_3mc", "defect": "As on a site of Si next to Ti on a site of Si", "symbol": "As_Si–Ti_Si", "method": "The defects' values and the gaps are calculated by DFT, and not measured. The main ones are the hybrid HSE06's, with r²SCAN's beside them where those were obtained. The program is the DFT code, a plane-wave PAW code, at 420 eV, with one mean-value k-point in each supercell. In every functional the cell is held at r²SCAN's lattice, and the host's sites and the distances between them are r²SCAN's. At each charge r²SCAN relaxed many starts in the small cell (sites, bonds made or broken, spins and random moves), and the best of those in the main cell. HSE06 then relaxed the best few at the charges that might be stable, with further starts where a carrier might settle on one atom. In the main cell the lowest states' energies add r²SCAN's change from that k-point to a 2×2×2 mesh. Charged cells have Kumagai and Oba's correction (Phys. Rev. B 89, 195205), by our own code, with the static permittivity. Band edges are the perfect crystal's in the same functional, a hybrid's from a coarse mesh plus r²SCAN's change to a fine one, and they aren't shifted to the measured gap. As a check of the size, r²SCAN's lowest structures were relaxed again in the large cell. There is no spin–orbit coupling, dispersion term or vibrational energy. Each run's spin is collinear and fixed. Open shells with no net spin were tried only on dangling bonds in a covalent crystal, or where some moments had turned over by themselves. Holes on separate anions were mostly tried only with parallel spins, so their net spin is undecided.", "known_error": "Against 60 measured levels of pairs, most of them in Si and none a deep one in an oxide, this method's HSE06 missed by 0.09 eV on average and by at most 0.42, so close levels or spins may be in the wrong order, and 14 of the 60 came out metastable or at or beyond a band's edge. Against 18 measured binding energies HSE06 missed by 0.21 eV on average and by at most 0.74, nearly always binding too strongly. Other functionals' values weren't checked against measurements. Levels in wide-gap oxides and nitrides are probably less sure, since they move with the share of exact exchange. The large cell moved about 95% of r²SCAN's levels and bindings by 0.09 eV or less, though it tends to move a layered host's further. Searching 61 defects again, with three times the random moves, found a lower state in HSE06 for 5 of them, by 0.2 to 0.5 eV, and at 7 of 183 stable charges.", "definitions": "The two parts are nearest neighbours of their kinds of site, and an interstitial lies beside its partner or on an atom beside it. A binding energy is the separate parts' energy less the pair's, so it's positive where they attract. At a fixed charge the parts share it in the cheapest way that their counted states allow, which may leave a hole (h⁺) or an electron (e⁻) to the crystal. At a given Fermi level each has its own stable charge, and electrons come and go at that level. A neutral defect is the lowest of its neutral state and its charged ones with their carriers given to the crystal, at the band's edge or self-trapped. Each charge has the lowest sites, shape and spin that were found for it, so a level may join states on unlike sites. Levels are thermodynamic. Stable charges, structures and unlabelled values are HSE06's. A level at or just beyond an edge is of a localised state, and may lie inside the real gap, above all where HSE06's is too narrow. Another functional's values are for the same charges, from its own valence band, and may lie outside its own gap. They're left out where no such state was obtained in it, or its lowest isn't counted. A state isn't counted if a carrier has over 30% of its weight spread on the far half of the atoms, so shallow, hydrogen-like levels are missing, and such a donor or acceptor shows as charged across the gap. Nor is one in which the host breaks down at an extreme charge, by joining its anions with more holes than the parts bring or by further atoms leaving their sites, though most that have a milder charge's shape do count, as do most pairs with v_O at +2. Such states weren't searched in full. A state's energy is its cell's less the perfect cell's, with its electrons exchanged at the valence band's top and no reservoir for its atoms. Its nearest atoms are in Å from its middle. An atom's moment is the spin in its share of the cell, which can be a neighbour's dangling bond's. A small v is a vacancy.", "notes_with_values_in_HSE06_unless_they_name_another_method": [], "band_gap_eV": {"HSE06": 3.14, "r2SCAN": 2.6}, "binding_energies": {"at_fixed_charge": [{"reaction": "As_Si(+1) + Ti_Si(0) → As_Si–Ti_Si(+1)", "binding_eV": {"HSE06": -0.03, "r2SCAN": -0.03, "r2SCAN_in_the_large_cell": -0.03}}, {"reaction": "As_Si(+1) + Ti_Si(-1) → As_Si–Ti_Si(0)", "binding_eV": {"HSE06": 0.5, "r2SCAN": 0.52, "r2SCAN_in_the_large_cell": 0.5}}], "by_fermi_level_in_HSE06": [{"fermi_level": "the valence band's top", "reaction": "As_Si(+1) + Ti_Si(0) → As_Si–Ti_Si(+1)", "binding_eV": {"HSE06": -0.03}}, {"fermi_level": "mid-gap", "reaction": "As_Si(+1) + Ti_Si(0) → As_Si–Ti_Si(+1)", "binding_eV": {"HSE06": -0.03}}, {"fermi_level": "the conduction band's bottom", "reaction": "As_Si(+1) + Ti_Si(-1) → As_Si–Ti_Si(0)", "binding_eV": {"HSE06": 0.5}}], "between_neutral_defects_in_HSE06": {"binding_eV": {"HSE06": 0.62}, "with_their_carriers_in_the_crystal": ["As_Si(+1)"]}, "further_apart_in_r2SCAN": {"charge": 1, "about": "Some pairings beyond nearest neighbours, on the nearest pair's kinds of site, each relaxed once at its spin, with no search. A negative energy means that it's bound more strongly.", "pairings": [{"sites_apart_Å": 4.36, "energy_above_the_nearest_pair_eV": {"r2SCAN": -0.03}}, {"sites_apart_Å": 4.36, "energy_above_the_nearest_pair_eV": {"r2SCAN": -0.02}}]}}, "stable_charges_in_HSE06": [1, 0], "charge_transition_levels": [{"transition": "(+1/0)", "above_valence_band_eV": {"HSE06": 2.48, "r2SCAN": 2.2, "r2SCAN_in_the_large_cell": 2.18}, "below_conduction_band_in_HSE06_eV": 0.66}], "parts_alone": {"As_Si": {"stable_charges_in_HSE06": [1], "charge_transition_levels": []}, "Ti_Si": {"stable_charges_in_HSE06": [0, -1], "charge_transition_levels": [{"transition": "(0/-1)", "above_valence_band_eV": {"HSE06": 3.02, "r2SCAN": 2.75, "r2SCAN_in_the_large_cell": 2.72}, "below_conduction_band_in_HSE06_eV": 0.12}]}}, "states": [{"method": "HSE06, with r²SCAN's change to the finer mesh in its energy", "charge": 1, "stable_for_fermi_levels_eV": [0.0, 2.48], "net_spin_μB": 0, "structure": "One As lies on a 4-fold site of Si, with 4 C at 1.90 to 1.93 Å. One Ti lies on a 4-fold site of Si, with 4 C at 1.98 to 2.05 Å. Those two atoms are 3.19 Å apart.", "energy_eV": {"HSE06": -6081.94}, "of_which_Kumagai_Oba_correction_eV": 0.29, "nearest_atoms": ["As 0.78 0.45 1.32", "Ti -0.78 -0.45 -1.32", "C -0.79 -0.46 0.74", "C 2.34 -0.46 0.66", "C 0.77 2.26 0.66", "C 0.78 0.45 3.25", "C -2.42 -1.40 -1.88", "C 0.88 -1.39 -1.88", "C -0.77 1.46 -1.88"], "next_state_found": {"method": "HSE06, with r²SCAN's change to the finer mesh in its energy", "higher_by_eV": {"HSE06": 0.02}, "net_spin_μB": 0, "structure": "One As lies on a 4-fold site of Si, with 4 C at 1.89 to 1.92 Å. One Ti lies on a 4-fold site of Si, with 4 C at 1.98 to 2.02 Å. Those two atoms are 3.14 Å apart."}}, {"method": "HSE06, with r²SCAN's change to the finer mesh in its energy", "charge": 0, "stable_for_fermi_levels_eV": [2.48, 3.14], "net_spin_μB": 1, "structure": "One As lies on a 4-fold site of Si, with 4 C at 1.88 to 1.94 Å. One Ti lies on a 4-fold site of Si, with 4 C at 2.02 to 2.12 Å. Those two atoms are 3.20 Å apart. Its largest moments, in μB, are 0.78 on Ti.", "energy_eV": {"HSE06": -6079.456}, "of_which_Kumagai_Oba_correction_eV": 0, "nearest_atoms": ["As 0.74 0.43 1.35", "Ti -0.74 -0.43 -1.35", "C -0.81 -0.47 0.77", "C 2.33 -0.47 0.70", "C 0.75 2.25 0.70", "C 0.77 0.44 3.29", "C 0.92 -1.45 -1.86", "C -0.80 1.52 -1.86", "C -2.48 -1.43 -1.86"], "next_state_found": {"method": "HSE06, with r²SCAN's change to the finer mesh in its energy", "higher_by_eV": {"HSE06": 0.03}, "net_spin_μB": 1, "structure": "One Ti lies on a 4-fold site of Si, with 4 C at 2.02 to 2.10 Å. One As lies on a 4-fold site of Si, with 4 C at 1.86 to 1.93 Å. Those two atoms are 3.17 Å apart. Its largest moments, in μB, are 0.80 on Ti."}}, {"method": "HSE06, with r²SCAN's change to the finer mesh in its energy", "charge": -1, "stable_for_fermi_levels_eV": null, "net_spin_μB": 2, "structure": "One As lies on a 4-fold site of Si, with 4 C at 1.88 to 1.96 Å. One Ti lies on a 4-fold site of Si, with 4 C at 2.03 to 2.11 Å. Those two atoms are 3.15 Å apart. Its largest moments, in μB, are 0.94 on Ti.", "energy_eV": {"HSE06": -6076.025}, "of_which_Kumagai_Oba_correction_eV": 0.021}, {"method": "HSE06, with r²SCAN's change to the finer mesh in its energy", "charge": -2, "stable_for_fermi_levels_eV": null, "net_spin_μB": 1, "structure": "One Ti lies on a 4-fold site of Si, with 4 C at 2.06 to 2.13 Å and 1 As at 2.54 Å. One As lies 0.64 Å from a 4-fold site of Si, with 3 C at 1.87 to 1.93 Å and 1 Ti at 2.54 Å. Those two atoms are 2.54 Å apart. Its largest moments, in μB, are 0.80 on Ti.", "energy_eV": {"HSE06": -6072.446}, "of_which_Kumagai_Oba_correction_eV": 0.384}], "search": {"charges_tried": [-3, -2, -1, 0, 1, 2, 3], "r2SCAN_relaxations_in_the_small_cell": 413, "r2SCAN_relaxations_in_the_main_cell": 31, "HSE06_relaxations": 12}, "host_crystal": {"lattice": "relaxed in r²SCAN", "primitive_cell_Å": ["3.0775 0.0000 0.0000", "-1.5388 2.6652 0.0000", "0.0000 0.0000 10.0765"], "atoms_Å": ["Si 0.0000 0.0000 10.0762", "Si 0.0000 0.0000 5.0380", "Si 0.0000 1.7768 2.5194", "Si 1.5388 0.8884 7.5577", "C 0.0000 0.0000 1.8885", "C 0.0000 0.0000 6.9268", "C 0.0000 1.7768 4.4143", "C 1.5388 0.8884 9.4526"], "static_permittivity_in_r2SCAN_xx_yy_zz": [9.7, 9.7, 10.4], "supercells": {"small": {"atoms": 96, "nearest_image_Å": 10.7}, "main": {"atoms": 160, "nearest_image_Å": 12.3, "matrix": [[0, 4, 0], [2, -1, -1], [-5, -2, 0]], "k_point": [0.188, 0.145, 0.25]}, "large": {"atoms": 320, "nearest_image_Å": 15.9}}}, "run_times": ["search of many r²SCAN relaxations, four at a time, in the small cell, 10 runs (96 atoms): 611 to 2,498 s each on 16 vCPUs (AMD EPYC, Intel Xeon).", "r²SCAN relaxation, in the main cell, 35 runs: 28 to 167 s each on 8 vCPUs (AMD EPYC, Intel Xeon).", "HSE06 band edges, in the primitive cell (8 atoms): 8 s on 32 vCPUs (AMD EPYC).", "r²SCAN band edges, in the primitive cell, 2 runs (8 atoms): 6 to 10 s each on 32 vCPUs (AMD EPYC).", "HSE06 relaxation, in the main cell, 13 runs: 5 to 18 s each on one H100.", "r²SCAN single point, in the main cell on 2×2×2 k-points, 29 runs: 25 to 295 s each on 16 vCPUs (AMD EPYC, Intel Xeon).", "r²SCAN single point, in the main cell, 11 runs: 22 to 64 s each on 8 vCPUs (AMD EPYC, Intel Xeon).", "r²SCAN relaxation, in the large cell: 31 s on 32 vCPUs (AMD EPYC).", "r²SCAN relaxation, in the large cell, 2 runs: 5 to 7 s each on one H100."]}